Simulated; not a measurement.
{"formula": "CaThV2O8", "space_group": "I-4m2", "property": "effective masses", "method": {"name": "r²SCAN without spin–orbit coupling or phonons, as the bare bands' conductivity masses, averaged over each edge's carriers at 300 K", "program": "The DFT code and BoltzTraP2 26.3.1"}, "notes": ["A carrier's mass is the harmonic mean over directions.", "The distance to the next band is the least at one k-point, among the states within 0.1 eV of the edge.", "In reality an actinide's 5f bands are much changed by spin–orbit coupling and by correlation, which are left out, so the figures for any edge that is made of them are only a rough guide.", "The remaining notes are on the crystal's structure and ground state.", "In our tests on thirteen oxides of pentavalent V, the gap in r²SCAN was from 13% narrower than the measured one to 30% wider, and more often wider."], "caution": "Some of these results are doubtful; see the notes after them.", "structure": {"cell": {"a": 7.279, "c": 6.424}, "sites": [["Ca", "2a", 0, 0, 0], ["Th", "2c", 0, 0.5, 0.25], ["V", "2b", 0, 0, 0.5], ["V", "2d", 0, 0.5, 0.75], ["O", "8i", 0.1834, 0, 0.6657], ["O", "8i", 0.3215, 0, 0.0768]], "relaxed_in": "r²SCAN", "starting_structure": "a calculated one, made by putting other elements into a structure from the Materials Project or the Crystallography Open Database and relaxing it with the learned potential PET-OMat"}, "values": {"electron_mass_mₑ": 1.4, "electron_masses_by_direction_mₑ": {"in the ab plane": 1.5, "along c": 1.3}, "electron_density_of_states_mass_mₑ": 1.4, "effective_density_of_conduction_states_at_300_K_per_cm3": 3.9e+19, "conduction_bottom_at": "Γ", "distance_to_the_next_conduction_band_eV": 0.51, "hole_mass_mₑ": 3.9, "hole_masses_by_direction_mₑ": {"in the ab plane": 3.4, "along c": 5.6}, "hole_density_of_states_mass_mₑ": 7.9, "effective_density_of_valence_states_at_300_K_per_cm3": 5.6e+20, "valence_top_at": "Γ", "distance_to_the_next_valence_band_eV": 0.02}, "ground_state": {"method": "r²SCAN", "program": "dft", "energy_above_hull_meV_per_atom": 0, "magnetic_order": "none"}, "notes_on_the_results": {"on_the_method": {"known_error": "We have no test on bands as narrow as its holes', whose masses depend strongly on the functional, and whose real carriers often hop as small polarons."}}, "run_times": {"this_property": ["r²SCAN single point with band energies, 2 runs (12 atoms, 4×4×4 k-mesh): 9 s (bands at 1 k-point) and 19 s (bands at 40 k-points) on 4 vCPUs (Intel Xeon).", "r²SCAN single point with band energies, 4 runs (12 atoms, 4×4×4 k-mesh): from 17 s (bands at 252 k-points) to 25 s (bands at 320 k-points) on 16 vCPUs (Intel Xeon), summing to 87 s.", "BoltzTraP2, band interpolation and Boltzmann transport (12 atoms, 5 bands, 471 irreducible k-points): 6 s on 4 vCPUs (AMD EPYC).", "Together these used 25 vCPU-minutes."]}}